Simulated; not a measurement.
{"formula": "PtAg2Zn5", "space_group": "I4/mmm", "property": "Bader charges", "method": {"name": "r²SCAN, with Bader's analysis of the density", "program": "our DFT code", "known_error": "In our tests on over 100 crystals, our DFT code's and VASP's mean charges of an element differed by 0.01 e in the median, and by about 0.3 e at most, in perchlorates, where our DFT code's match a calculation with all the electrons."}, "notes": ["A Bader charge is not an oxidation state: in a salt it's usually smaller, and in an alloy it also counts how the atoms share the space.", "Our own script averages the atoms' charges, and gives any maximum of the density on a bond between two like atoms of a non-metal or metalloid to those atoms.", "Electrons between the atoms, as in an electride, count as an atom's unless the density has a maximum there.", "The values leave out spin–orbit coupling."], "values": {"mean_charges_e": {"Pt": -1.12, "Ag": -0.23, "Zn": 0.32}, "mean_basin_volumes_Å3": {"Pt": 20.6, "Ag": 17.3, "Zn": 12.6}}, "structure": {"cell": {"a": 4.007, "c": 14.705}, "sites": [["Pt", "2a", 0, 0, 0], ["Ag", "4e", 0, 0, 0.2494], ["Zn", "2b", 0, 0, 0.5], ["Zn", "8g", 0, 0.5, 0.119]], "relaxed_in": "r²SCAN", "starting_structure": "a calculated one from the Alexandria database"}, "ground_state": {"method": "r²SCAN", "program": "our DFT code", "energy_above_hull_meV_per_atom": 31, "magnetic_order": "none"}, "run_times": {"this_property": ["Our DFT code, r²SCAN single point with Bader charges (8 atoms, 800 k-points): 21 s on 4 vCPUs (AMD EPYC)."]}}